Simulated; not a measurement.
{"formula": "C10H12Cl4CoN2", "space_group": "P-1", "property": "band gap", "method": {"name": "HSE06, without phonons or spin–orbit coupling", "program": "dft", "known_error": "In our tests on 44 magnetic insulators of 3d metals, HSE06 missed the measured gap, mostly an edge of absorption, by 0.7 eV on average, and was usually too wide."}, "notes": ["The least direct gap is taken within one spin.", "Excitations within a partly filled d shell can absorb light far below this gap.", "Coordinates of k are in the reciprocal axes of the conventional cell.", "The remaining notes are on the crystal's structure and ground state.", "r²SCAN+rVV10 can choose the wrong magnetic order, or give one to a crystal that really has none."], "caution": "The crystal's structure or ground state is in some doubt; see the notes after the results.", "values": {"band_gap_eV": 3.65, "gap_type": "indirect, but nearly direct", "valence_top_at": "zone-boundary point k = (0.5, 0.5, 0.5)", "conduction_bottom_at": "Γ", "least_direct_gap_eV": 3.68, "least_direct_gap_at": "zone-boundary point k = (0, 0, 0.5)"}, "structure": {"cell": {"a": 7.504, "b": 7.89, "c": 12.146, "alpha": 89.58, "beta": 83.06, "gamma": 80.08}, "sites": [["N", "2i", 0.2047, 0.3372, 0.411], ["N", "2i", 0.2483, 0.7384, 0.9251], ["H", "2i", 0.0283, 0.5795, 0.663], ["H", "2i", 0.0734, 0.8911, 0.3727], ["H", "2i", 0.0925, 0.548, 0.924], ["H", "2i", 0.127, 0.9477, 0.1863], ["H", "2i", 0.1658, 0.2519, 0.1478], ["H", "2i", 0.1636, 0.1462, 0.8474], ["H", "2i", 0.2206, 0.7288, 0.5233], ["H", "2i", 0.2637, 0.0997, 0.6346], ["H", "2i", 0.2803, 0.3999, 0.3533], ["H", "2i", 0.3489, 0.6547, 0.9574], ["H", "2i", 0.4052, 0.9294, 0.9217], ["H", "2i", 0.4335, 0.2554, 0.4884], ["Co", "2i", 0.445, 0.6755, 0.2199], ["C", "2i", 0.0077, 0.1733, 0.5662], ["C", "2i", 0.0189, 0.0377, 0.1557], ["C", "2i", 0.026, 0.3454, 0.4041], ["C", "2i", 0.0421, 0.2064, 0.1343], ["C", "2i", 0.0765, 0.737, 0.5182], ["C", "2i", 0.096, 0.6819, 0.9064], ["C", "2i", 0.1422, 0.0155, 0.8627], ["C", "2i", 0.1925, 0.1674, 0.5706], ["C", "2i", 0.2763, 0.8993, 0.904], ["C", "2i", 0.2899, 0.2517, 0.4909], ["Cl", "2i", 0.1721, 0.6013, 0.1987], ["Cl", "2i", 0.3951, 0.3183, 0.9496], ["Cl", "2i", 0.4084, 0.9376, 0.3004], ["Cl", "2i", 0.417, 0.5318, 0.6744]], "relaxed_in": "r²SCAN+rVV10", "starting_structure": "a measured one from the Crystallography Open Database"}, "ground_state": {"method": "r²SCAN+rVV10", "program": "dft", "energy_above_hull_meV_per_atom": 171, "band_gap_eV": 1.85, "magnetic_order": "ferromagnetic", "kind_of_order_is_decided_in_this_method": false}, "notes_on_the_results": {"notes": ["Both edges belong to the minority spin.", "The remaining notes are on the crystal's structure and ground state.", "The magnetic order is undecided, since the lowest states are too close to rank with confidence."]}, "run_times": {"this_property": ["HSE06 single point with band energies (58 atoms, 12 k-points, bands at 6 k-points, spin-polarised): 96 s on 32 vCPUs (Intel Xeon)."]}}